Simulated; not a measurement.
{"formula": "BaAgScS3", "space_group": "Pnma", "property": "band gap", "method": {"name": "HSE06, without phonons or spin–orbit coupling, but for the values that name the coupling", "program": "dft", "known_error": "In our tests on 80 compounds of Cu or Ag, HSE06 missed the measured gap by 0.35 eV on average, and was usually too narrow."}, "values": {"band_gap_eV": 1.88, "gap_type": "direct", "valence_top_at": "Γ", "conduction_bottom_at": "Γ", "least_direct_gap_eV": 1.88, "band_gap_with_spin_orbit_eV": 1.88}, "structure": {"cell": {"a": 13.721, "b": 4.006, "c": 10.132}, "sites": [["Ag", "4c", 0.0047, 0.25, 0.0959], ["Ba", "4c", 0.2651, 0.25, 0.5464], ["Sc", "4c", 0.4837, 0.25, 0.838], ["S", "4c", 0.1073, 0.25, 0.8612], ["S", "4c", 0.136, 0.25, 0.2666], ["S", "4c", 0.4097, 0.25, 0.0684]], "relaxed_in": "r²SCAN", "starting_structure": "a calculated one from the Open Quantum Materials Database"}, "ground_state": {"method": "r²SCAN", "program": "dft", "energy_above_hull_meV_per_atom": 22, "band_gap_eV": 1.26, "magnetic_order": "none"}, "notes_on_the_results": {"notes": ["Spin–orbit coupling doesn't change the gap in r²SCAN on this structure, and so is taken not to change HSE06's."]}, "run_times": {"this_property": ["HSE06 single point with band energies (24 atoms, 32 k-points, bands at 2 k-points): 41 s on 32 vCPUs (AMD EPYC).", "r²SCAN+SOC single point with band energies (24 atoms, 20 k-points, with a search for the band edges over many further k-points): 29 s on 16 vCPUs (AMD EPYC).", "Together these used 30 vCPU-minutes.", "Of these, the runs added for a study of the band edges with spin–orbit coupling (methods run: r²SCAN+SOC) used 7.7 vCPU-minutes.", "A calculation may also rest on runs that weren't added for it."]}}